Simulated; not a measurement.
{"formula": "Mn5Ge3Br16", "space_group": "Cm", "property": "orbital make-up of the electronic states", "method": {"name": "r²SCAN+U+rVV10 (U = 1.7 eV on Mn), with Löwdin's projections of the states", "program": "our DFT code", "known_error": "In our tests on eleven compounds of Cr to Ni, VASP's U, which acts on other orbitals than our DFT code's, gave the d states 1 to 9 points more of the valence edge, in one made the lowest empty state another band's, and moved the d states' centre up by up to 0.4 eV and the anion's p down by up to 0.6 in the five where those were compared, while another choice of orbitals often changes a share by 10 to 60% of itself."}, "notes": ["Our DFT code projects the states on free atoms' orbitals, made orthogonal by Löwdin's method, and our own script averages over energy, so counts and shares are approximate.", "A shell's centre is the mean energy of the middle 80% of its filled states, over all its element's atoms, and its marks are the means around their 10% and 90% points. Its count includes its share of the bonds, so a formally empty shell has one too.", "Energies are from the valence-band top, and states are counted down to −12 eV, or −17 for Ge 4s, Ge 4p and Br 4p. A shell may have gaps between its marks, so its centre is a mean and needn't be a level. Weight in a distant band can pull a mark far out, and the centre too.", "The U lowers the filled states of the shell that it acts on and raises the empty ones, so these figures depend on its size.", "The shares of the highest filled and the lowest empty state are means over any states that are degenerate with them. Those within 0.3 eV can differ, since a flatter band nearby can outweigh that state.", "The rest of the states lies in shells that aren't named, such as most elements' outer s, or in no orbital, as between the atoms. Most metals' empty p shells aren't projected on, so their neighbours' counts and shares take in part of that weight.", "These states are calculated without spin–orbit coupling, which would split Br 4p.", "The remaining notes are on the crystal's structure and ground state.", "In our tests on five chlorides and bromides, the gap in r²SCAN with a U was up to 1.5 eV too narrow.", "r²SCAN+U+rVV10 can choose the wrong magnetic order, or give one to a crystal that really has none."], "structure": {"cell": {"a": 13.675, "b": 7.831, "c": 12.456, "beta": 90.31}, "sites": [["Mn", "2a", 0, 0, 0], ["Mn", "2a", 0.1632, 0, 0.2623], ["Mn", "2a", 0.4958, 0, 0.7588], ["Mn", "4b", 0.414, 0.2471, 0.4989], ["Ge", "2a", 0.6603, 0, 0.5004], ["Ge", "4b", 0.2464, 0.2475, 0.9998], ["Br", "2a", 0.1574, 0, 0.8723], ["Br", "2a", 0.3247, 0, 0.1337], ["Br", "2a", 0.3383, 0, 0.627], ["Br", "2a", 0.4912, 0, 0.3753], ["Br", "2a", 0.6634, 0, 0.8675], ["Br", "2a", 0.8364, 0, 0.6171], ["Br", "2a", 0.8395, 0, 0.1226], ["Br", "2a", 0.9961, 0, 0.3799], ["Br", "4b", 0.073, 0.2564, 0.6286], ["Br", "4b", 0.0823, 0.2377, 0.1312], ["Br", "4b", 0.251, 0.2477, 0.375], ["Br", "4b", 0.4175, 0.2529, 0.8768]], "relaxed_in": "r²SCAN+U+rVV10 (U = 1.7 eV on Mn)", "starting_structure": "a calculated one from the Alexandria database"}, "values": {"filled_shells": {"Mn 3d": {"electrons_per_atom": 5.2, "centre_eV": -3.69, "lower_mark_eV": -4.6, "upper_mark_eV": -1.6}, "Ge 4s": {"electrons_per_atom": 2.0, "centre_eV": -6.13, "lower_mark_eV": -8.9, "upper_mark_eV": -0.2}, "Ge 4p": {"electrons_per_atom": 1.6, "centre_eV": null, "lower_mark_eV": null, "upper_mark_eV": -2.3}, "Br 4p": {"electrons_per_atom": 5.5, "centre_eV": -2.51, "lower_mark_eV": -4.4, "upper_mark_eV": -0.9}}, "shares_within_0.3_eV_of_the_valence_band_top_percent": {"Br 4p": 72, "Ge 4s": 23, "Mn 3d": 3, "the rest": 1}, "shares_within_0.3_eV_of_the_conduction_band_bottom_percent": {"Ge 4p": 50, "Mn 3d": 24, "Br 4p": 11, "the rest": 15}, "shares_of_the_highest_filled_state_percent": {"Br 4p": 72, "Ge 4s": 23, "Mn 3d": 4, "the rest": 1}, "shares_of_the_lowest_empty_state_percent": {"Ge 4p": 66, "Br 4p": 11, "Mn 3d": 2, "the rest": 22}, "other_spins_edge_below_the_valence_band_top_eV": 0.03, "other_spins_edge_above_the_conduction_band_bottom_eV": 0.02, "top_and_bottom_have_opposite_spins": false}, "ground_state": {"method": "r²SCAN+U+rVV10", "program": "our DFT code", "energy_above_hull_meV_per_atom": 23, "magnetic_order": "ferrimagnetic"}, "notes_on_the_results": {"notes": ["Part of Ge 4p lies far down, among the s bands, which pull its lower mark down to −14.6 eV, and can pull its centre too, which comes out at −4.61 eV, so neither is given as a value."]}, "run_times": {"this_property": ["Our DFT code, r²SCAN+U+rVV10 single point with density of states (24 atoms, 48 k-points, 320-point k-mesh for the density of states, spin-polarised): 6.8 min on 16 vCPUs (Intel Xeon)."]}}